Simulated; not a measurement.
{"formula": "Hf3NiSb7", "space_group": "Pnma", "property": "electric field gradients and quadrupole couplings", "method": {"name": "r²SCAN", "program": "our DFT code", "known_error": "In our tests on 74 crystals, 83 quadrupole couplings of various elements lay typically 10% from the measured ones, and within 25% four times in five, though small ones can be far off."}, "notes": ["The gradients are for atoms at rest. Vzz is the tensor's principal value of largest size. A coupling is the size of eQVzz/h, for the isotope's tabulated quadrupole moment Q (Stone, IAEA, INDC(NDS)-0833, 2021). A site's number counts its element's sites in the structure's order.", "Spin–orbit coupling is left out, which can move the gradients at and beside Hf and Sb. In our tests it moved some heavy elements' by next to nothing, and Bi's in Bi₂Se₃ by over half.", "The gradient at Ni is less sure than the known error says. In our repeats of gradients over 0.3 × 10²¹ V/m² that passed our other checks, our DFT code's and VASP's sizes differed by over a quarter at 17 of 48 sites of Ni and 12 of 44 of Ir, against 4% of all others."], "caution": "Some of these results are doubtful; see the notes after them.", "structure": {"cell": {"a": 17.421, "b": 3.942, "c": 14.437}, "sites": [["Hf", "4c", 0.1073, 0.25, 0.0894], ["Hf", "4c", 0.1294, 0.25, 0.5294], ["Hf", "4c", 0.1527, 0.25, 0.8094], ["Ni", "4c", 0.062, 0.25, 0.3114], ["Sb", "4c", 0.2103, 0.25, 0.3148], ["Sb", "4c", 0.2525, 0.25, 0.978], ["Sb", "4c", 0.2722, 0.25, 0.6456], ["Sb", "4c", 0.4081, 0.25, 0.1749], ["Sb", "4c", 0.4291, 0.25, 0.4397], ["Sb", "4c", 0.4623, 0.25, 0.9232], ["Sb", "4c", 0.4777, 0.25, 0.7029]], "relaxed_in": "r²SCAN", "starting_structure": "a calculated one from the Materials Project"}, "values": {"sites": {"Hf1": {"Vzz_1e21_V_per_m2": -10.4, "asymmetry": 0.54, "isotope": "177Hf", "quadrupole_coupling_size_MHz": 847, "highest_NQR_line_MHz": 176}, "Hf2": {"Vzz_1e21_V_per_m2": -16.6, "asymmetry": 0.42, "isotope": "177Hf", "quadrupole_coupling_size_MHz": 1354, "highest_NQR_line_MHz": 285}, "Hf3": {"Vzz_1e21_V_per_m2": -11.4, "asymmetry": 0.39, "isotope": "177Hf", "quadrupole_coupling_size_MHz": 931, "highest_NQR_line_MHz": 196}, "Ni": {"Vzz_1e21_V_per_m2": 1.62, "asymmetry": 0.88, "isotope": "61Ni", "quadrupole_coupling_size_MHz": 6.34, "highest_NQR_line_MHz": 3.56}, "Sb1": {"Vzz_1e21_V_per_m2": -30.4, "asymmetry": 0.86, "Vzz_axis": "towards a neighbouring Ni", "isotope": "121Sb", "quadrupole_coupling_size_MHz": 400, "highest_NQR_line_MHz": 108}, "Sb2": {"Vzz_1e21_V_per_m2": -26.1, "asymmetry": 0.4, "Vzz_axis": "at 43° to its shortest bond (to Hf)", "isotope": "121Sb", "quadrupole_coupling_size_MHz": 343, "highest_NQR_line_MHz": 99.9}, "Sb3": {"Vzz_1e21_V_per_m2": -23.2, "asymmetry": 0.95, "Vzz_axis": "at 44° to its shortest bond (to Hf)", "isotope": "121Sb", "quadrupole_coupling_size_MHz": 304, "highest_NQR_line_MHz": 81.1}, "Sb4": {"Vzz_1e21_V_per_m2": 28.6, "asymmetry": 0.1, "Vzz_axis": "towards a neighbouring Ni", "isotope": "121Sb", "quadrupole_coupling_size_MHz": 376, "highest_NQR_line_MHz": 112}, "Sb5": {"Vzz_1e21_V_per_m2": 5.49, "asymmetry": 0.41, "Vzz_axis": "towards a neighbouring Hf", "isotope": "121Sb", "quadrupole_coupling_size_MHz": 72.0, "highest_NQR_line_MHz": 21.0}, "Sb6": {"Vzz_1e21_V_per_m2": 12.9, "asymmetry": 0.97, "Vzz_axis": "at 50° to its shortest bond (to Ni)", "isotope": "121Sb", "quadrupole_coupling_size_MHz": 169, "highest_NQR_line_MHz": 45.0}, "Sb7": {"Vzz_1e21_V_per_m2": 17.7, "asymmetry": 0.85, "Vzz_axis": "at 49° to its shortest bond (to Ni)", "isotope": "121Sb", "quadrupole_coupling_size_MHz": 233, "highest_NQR_line_MHz": 63.2}}}, "ground_state": {"method": "r²SCAN", "program": "our DFT code", "energy_above_hull_meV_per_atom": 28, "magnetic_order": "none"}, "notes_on_the_results": {"notes": ["By Löwdin's projections, Sb1's p orbital along the axis of Vzz holds 1.33 electrons, and the two across it 1.01 each on average; Sb2's p orbital along the axis of Vzz holds 1.30 electrons, and the two across it 1.06 each on average; Sb4's p orbital along the axis of Vzz holds 1.02 electrons, and the two across it 1.22 each on average. These counts move charge from anions to cations, so they compare only between sites with like neighbours, and to about 0.03 electron. In our tests such counts followed large changes of a gradient, but not always those of about 10%.", "At Hf1, Hf2, Hf3 and Ni, a coarser mesh of k-points may change the gradient by up to a quarter, or by 0.04 × 10²¹ V/m² where it is small.", "Where the asymmetry is near 1, Vzz's sign and axis say little."]}, "run_times": {"this_property": ["Our DFT code, r²SCAN single point with electric field gradients, 2 runs (44 atoms): 2.4 min (72 k-points) and 2.8 min (126 k-points) on 16 vCPUs (AMD EPYC).", "Our DFT code, r²SCAN single point (44 atoms, 108 k-points): 3.8 min on 16 vCPUs (AMD EPYC).", "Together these used 2.4 vCPU-hours."]}}